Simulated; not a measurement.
{"formula": "Mg2MnNbO6", "space_group": "P1", "property": "magnetic ground state among collinear orders", "method": {"name": "r²SCAN+U (U = 1.7 eV on Mn)", "program": "dft", "known_error": "On oxides and halides with a U in our tests, it told rightly whether a magnet has a net moment or is an antiferromagnet in 158 of 184, missed measured ordered moments by 0.3 μB on average, and gave an order to 10 of 11 that really have none. Its competing phases and elements may have used one too. Put on one zero, their energies agreed within 0.13 meV per atom in nine of ten, but about one magnetic run in fifty ended in another state."}, "notes": ["The moments are spins alone, and a site's is that within a sphere whose radius is about 0.4 of its atom's shortest bond.", "A label such as O3 counts that element's sites, in the structure's order.", "In our tests on oxides, the gap in r²SCAN with a U missed measured ones by 0.5 eV on average, and was about as often too wide as too narrow."], "caution": "Some of these results are doubtful; see the notes after them.", "values": {"magnetic_order": "antiferromagnetic", "kind_of_order_is_decided_in_this_method": true, "net_moment_μB_per_formula_unit": 0.0, "site_moments_μB": {"Mn": [3.31, -3.31], "O3": [0.05, -0.05]}, "list_of_orders": [{"order": "the ground state's order (spins opposed in none of the Mn–Mn pairs at 5.05 Å, all at 5.16 Å and all at 5.42 Å)", "energy_meV_per_magnetic_atom": -0.8}, {"order": "parallel spins", "energy_meV_per_magnetic_atom": 0}, {"order": "spins opposed in none of the Mn–Mn pairs at 5.05 Å, all at 5.16 Å and none at 5.42 Å", "energy_meV_per_magnetic_atom": 0.5}, {"order": "spins opposed in all of the Mn–Mn pairs at 5.05 Å, none at 5.16 Å and none at 5.42 Å", "energy_meV_per_magnetic_atom": 0.9}]}, "structure": {"cell": {"a": 5.053, "b": 5.159, "c": 5.419, "alpha": 62.55, "beta": 89.64, "gamma": 61.61}, "sites": [["Mg", "1a", 0, 0, 0], ["Mg", "1a", 0.5013, 0.0086, 0.4863], ["Mn", "1a", 0.7852, 0.4325, 0.3635], ["Nb", "1a", 0.2866, 0.4274, 0.8632], ["O", "1a", 0.0676, 0.5264, 0.1635], ["O", "1a", 0.2127, 0.8783, 0.6967], ["O", "1a", 0.3905, 0.9503, 0.156], ["O", "1a", 0.5785, 0.2543, 0.6592], ["O", "1a", 0.6883, 0.2482, 0.1701], ["O", "1a", 0.9133, 0.5272, 0.6502]], "relaxed_in": "r²SCAN+U (U = 1.7 eV on Mn)", "starting_structure": "a calculated one from the Alexandria database"}, "ground_state": {"method": "r²SCAN+U", "program": "dft", "energy_above_hull_meV_per_atom": 48}, "notes_on_the_results": {"notes": ["By their coarse meshes of k-points, the list's energies can be several meV off.", "Spins are parallel out to 5.05 Å, and opposed in all of the Mn–Mn pairs at 5.16 Å and in all at 5.23 Å. The spins form alternating (011) layers, 4.3 Å apart.", "This is the lowest state found from nine collinear starts. The list's distances and energies, per Mn, are from rougher runs with fewer k-points, on the structure relaxed from parallel spins. With the full k-points, and relaxed only where that promised a gain, this state lies 0.8 meV per Mn below parallel spins. Relaxing this order promised next to no gain, so its structure is the one to which the parallel start relaxed. The list leaves out further states, from +1.3 up.", "The electrons with a U may settle in several states, and this is the lowest that a search found in this cell."]}}